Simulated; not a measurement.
{"formula": "Ba(N3)2", "space_group": "P2_1/m", "property": "Seebeck coefficient against doping and temperature", "of": {"carriers": "electrons"}, "method": {"name": "Boltzmann equation at a constant relaxation time, on HSE06's bands with spin–orbit coupling, as our own script fitted them to its levels and r²SCAN's", "program": "The DFT code and BoltzTraP2 26.3.1", "known_error": "In our only tests with gaps over 1 eV in r²SCAN, on three oxides and TiCoSb, whose gaps reach 2.2 eV, it fell short of all 14 measured coefficients, typically by a third. Our checks add no k-points between the lines that a note describes, so a value can occasionally be off by several times what they show, above all where many bands cross near an edge, as in a supercell."}, "notes": ["Each mass is that of one parabolic band with as many electrons and the same conductivity or Seebeck coefficient.", "While one sign of carrier conducts, the coefficient depends on how the relaxation time changes with energy, and not on its length. The second set of values has scattering in proportion to the density of states, which in doped crystals missed measurements by more, nearly always falling short, and sometimes had the wrong sign.", "The highest power factor is sought among the dopings of 10¹⁷ to 10²¹ per cm³ that give the coefficient the carriers' own sign, and leave the Fermi level within 0.5 eV of the gap.", "Doping only moves the Fermi level in the static crystal's bands, which is crude at 10²¹ per cm³. Phonon drag and polarons are left out, and whether the crystal can be so doped or so heated isn't calculated.", "The remaining notes are on the crystal's structure and ground state.", "r²SCAN makes azides too stable beside N₂. So an azide can seem stable though the real one would release energy by giving off N₂.", "The gap in r²SCAN is typically 20 to 30% too narrow, by our tests."], "caution": "Some of these results are doubtful; see the notes after them.", "values": {"net_doping_per_cm3": [1e+18, 1e+19, 1e+20, 1e+21], "seebeck_coefficient_microvolt_per_K": {"300 K": [-546, -350, -163, -31], "600 K": [-624, -426, -232, -76], "900 K": [-675, -477, -282, -116]}, "seebeck_coefficient_with_scattering_by_density_of_states_microvolt_per_K": {"300 K": [-504, -308, -138, -8], "600 K": [-596, -398, -207, -21], "900 K": [-636, -438, -241, -47]}, "seebeck_coefficient_by_axis_microvolt_per_K": {"best conducting": {"300 K": [-548, -351, -164, -28], "600 K": [-624, -426, -230, -66], "900 K": [-669, -471, -275, -102]}, "second": {"300 K": [-554, -356, -168, -32], "600 K": [-630, -432, -236, -78], "900 K": [-680, -482, -286, -120]}, "third": {"300 K": [-476, -278, -79, null], "600 K": [-565, -367, -185, -257], "900 K": [-730, -534, -360, -268]}}, "conductivity_over_relaxation_time_1e18_per_ohm_m_s": {"300 K": [0.023, 0.22, 2.2, 18], "600 K": [0.021, 0.21, 2.0, 17], "900 K": [0.019, 0.19, 1.8, 15]}, "conductivity_over_relaxation_time_by_axis_1e18_per_ohm_m_s": {"best conducting": {"300 K": [0.039, 0.39, 3.8, 31], "600 K": [0.036, 0.36, 3.5, 29], "900 K": [0.032, 0.32, 3.1, 24]}, "second": {"300 K": [0.025, 0.25, 2.5, 23], "600 K": [0.024, 0.24, 2.4, 21], "900 K": [0.023, 0.23, 2.2, 19]}, "third": {"300 K": [0.0033, 0.031, 0.21, null], "600 K": [0.0016, 0.016, 0.13, 1.2], "900 K": [0.0014, 0.014, 0.13, 1.7]}}, "fermi_level_above_the_conduction_band_bottom_eV": {"300 K": [-0.1, -0.04, 0.04, 0.26], "600 K": [-0.25, -0.13, 0.0, 0.23], "900 K": [-0.43, -0.25, -0.06, 0.19]}, "conductivity_mass_in_electron_masses": {"300 K": [1.3, 1.3, 1.3, 1.5], "600 K": [1.4, 1.4, 1.4, 1.7], "900 K": [1.5, 1.5, 1.5, 1.9]}, "seebeck_mass_in_electron_masses": {"300 K": [1.5, 1.5, 1.5, 1.0], "600 K": [1.4, 1.4, 1.4, 1.3], "900 K": [1.4, 1.4, 1.4, 1.4]}, "highest_power_factor_over_relaxation_time_1e10_W_per_m_K2_s": {"300 K": 5.7, "600 K": 12, "900 K": 21}, "doping_at_that_power_factor_per_cm3": {"300 K": 1e+20, "600 K": 2e+20, "900 K": 6e+20}, "seebeck_coefficient_at_that_power_factor_microvolt_per_K": {"300 K": -154, "600 K": -161, "900 K": -149}, "gap_of_these_bands_eV": 5.09}, "structure": {"cell": {"a": 5.451, "b": 4.389, "c": 9.632, "beta": 99.26}, "sites": [["Ba", "2e", 0.1723, 0.25, 0.2174], ["N", "2e", 0.1384, 0.25, 0.9033], ["N", "2e", 0.3506, 0.25, 0.8923], ["N", "2e", 0.5613, 0.25, 0.8838], ["N", "2e", 0.709, 0.25, 0.3342], ["N", "2e", 0.7423, 0.25, 0.4576], ["N", "2e", 0.7752, 0.25, 0.5813]], "relaxed_in": "r²SCAN", "starting_structure": "a measured one from the Crystallography Open Database"}, "ground_state": {"method": "r²SCAN", "program": "dft", "energy_above_hull_meV_per_atom": 65, "magnetic_order": "none"}, "notes_on_the_results": {"notes": ["The bands are r²SCAN's, corrected by a fit to HSE06's own levels at 49 k-points. Near the edges the fit misses a point that is left out of it by about 2 meV, on average.", "The bands have a gap of 5.09 eV, against a gap of 4.26 eV in r²SCAN with spin–orbit coupling.", "Within 0.3 eV of their bottom, the conduction bands have minima at Γ (one valley).", "The sums count the calculated bands' states within 1.2 eV of the band edges, with BoltzTraP2's limit on the Fermi function's argument (fd._FD_XMAX) set to 60. For the second set, our script finds the mean squared velocity at each energy in bins of 0.005 meV, on up to eight randomly shifted k-meshes.", "BoltzTraP2 interpolated the bands from 327 k-points that symmetry leaves distinct, and misses further points near the edges by about 1 meV. The crystal's lattice planes lie up to 9.5 Å apart, so each k-point near a band edge was put on a line of 12 across the zone, at right angles to those planes. As a check, the sums were repeated with lines of half as many, and with a Fourier series that is smoother from one line to the next, each time with other random shifts. That changes the given tables of Seebeck coefficients and conductivities by 2% or less, with a coefficient's size taken as at least 86 μV/K and at most 500. The values along an axis are null wherever it conducts under 2% as well as the best, since the fit's errors of a few meV can exceed the bands' own dispersion along it.", "The values without an axis are for grains of all orientations side by side. In so low a symmetry the axes are the conductivity's principal ones, which are found anew at each doping and temperature. It can conduct under 5% as well along the third as it does at best, so the coefficient there is of little use."]}, "run_times": {"this_property": ["r²SCAN+SOC single point with band energies, 5 runs (14 atoms, 48 k-points): from 8 s (bands at 11 k-points) to 30 s (bands at 110 k-points) on 16 vCPUs, summing to 1.8 min.", "Gaussian-process model of a hybrid's correction to the bands, 3 runs: 1 s each on 4 vCPUs (AMD EPYC), summing to 3 s.", "HSE06+SOC single point with band energies, 2 runs (14 atoms, 24 k-points, light settings): 1.7 min (bands at 17 k-points) and 3.0 min (bands at 21 k-points) on 16 vCPUs (AMD EPYC).", "BoltzTraP2, band interpolation and Boltzmann transport, 3 runs (14 atoms, 14 bands): from 24 s to 34 s (both of those: 327 irreducible k-points) on 4 vCPUs (AMD EPYC), summing to 90 s.", "BoltzTraP2, band interpolation and search for valleys (14 atoms, 14 bands, 114 irreducible k-points): 3 s on 4 vCPUs (AMD EPYC).", "Together these used 1.8 vCPU-hours."]}}